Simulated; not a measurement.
{"formula": "Sr5MgGa4", "space_group": "P4/mmm", "property": "electric field gradients and quadrupole couplings", "method": {"name": "r²SCAN", "program": "dft", "known_error": "In our tests on 74 crystals, 83 quadrupole couplings of various elements lay typically 10% from the measured ones, and within 25% four times in five, though small ones can be far off."}, "notes": ["The gradients are for atoms at rest. Vzz is the tensor's principal value of largest size. A coupling is the size of eQVzz/h, for the isotope's tabulated quadrupole moment Q (Stone, IAEA, INDC(NDS)-0833, 2021). A site's number counts its element's sites in the structure's order."], "caution": "Some of these results are doubtful; see the notes after them.", "values": {"sites": {"Sr1": {"Vzz_1e21_V_per_m2": 0.14, "asymmetry": 0.0, "isotope": "87Sr", "quadrupole_coupling_size_MHz": 1.06, "highest_NQR_line_MHz": 0.177}, "Sr2": {"Vzz_1e21_V_per_m2": 0.41, "asymmetry": 0.0, "isotope": "87Sr", "quadrupole_coupling_size_MHz": 3.01, "highest_NQR_line_MHz": 0.502}, "Sr3": {"Vzz_1e21_V_per_m2": -0.81, "asymmetry": 0.0, "isotope": "87Sr", "quadrupole_coupling_size_MHz": 5.99, "highest_NQR_line_MHz": 0.998}, "Mg": {"Vzz_1e21_V_per_m2": 0.07, "asymmetry": 0.0, "isotope": "25Mg", "quadrupole_coupling_size_MHz": 0.356, "highest_NQR_line_MHz": 0.107}, "Ga1": {"Vzz_1e21_V_per_m2": 0.43, "asymmetry": 0.0, "Vzz_axis": "along c", "isotope": "69Ga", "quadrupole_coupling_size_MHz": 1.76, "highest_NQR_line_MHz": 0.88}, "Ga2": {"Vzz_1e21_V_per_m2": -1.5, "asymmetry": 0.0, "Vzz_axis": "along c", "isotope": "69Ga", "quadrupole_coupling_size_MHz": 6.19, "highest_NQR_line_MHz": 3.1}}}, "structure": {"cell": {"a": 3.893, "c": 20.183}, "sites": [["Sr", "1a", 0, 0, 0], ["Sr", "2g", 0, 0, 0.1914], ["Sr", "2g", 0, 0, 0.3807], ["Mg", "1d", 0.5, 0.5, 0.5], ["Ga", "2h", 0.5, 0.5, 0.0959], ["Ga", "2h", 0.5, 0.5, 0.2886]], "relaxed_in": "r²SCAN", "starting_structure": "a calculated one from the Alexandria database"}, "ground_state": {"method": "r²SCAN", "program": "dft", "energy_above_hull_meV_per_atom": 103, "magnetic_order": "none"}, "notes_on_the_results": {"notes": ["At Ga1, a coarser mesh of k-points changes the gradient by 14%.", "By Löwdin's projections, Ga1's p orbital along the axis of Vzz holds 0.68 electrons, and the two across it 0.69 each on average; Ga2's p orbital along the axis of Vzz holds 0.80 electrons, and the two across it 0.69 each on average. These counts move charge from anions to cations, so they compare only between sites with like neighbours, and to about 0.03 electron. In our tests an imbalance of under 0.2 electron followed the gradient poorly.", "At Sr1, Sr2, Sr3 and Mg, a coarser mesh of k-points may change the gradient by up to a quarter, or by 0.04 × 10²¹ V/m² where it is small."]}, "run_times": {"this_property": ["r²SCAN single point with electric field gradients, 2 runs (10 atoms): 6 s (676 k-points) and 45 s (1,350 k-points) on 16 vCPUs.", "r²SCAN single point (10 atoms, 324 k-points): 55 s on 4 vCPUs (Intel Xeon).", "Together these used 17 vCPU-minutes."]}}